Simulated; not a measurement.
{"formula": "Tl2TcCl4F2", "space_group": "C2/m", "property": "relaxed structure and formation energy", "method": {"name": "r²SCAN+rVV10", "program": "our DFT code", "known_error": "On crystals of molecules or chains in our tests, it missed measured formation enthalpies by 0.07 eV per atom and volumes by 3% on average. Its competing phases and elements may have used any of our builds. Put on one zero, their energies agreed within 0.13 meV per atom in nine of ten, but about one magnetic run in fifty ended in another state."}, "notes": ["The values with spin–orbit coupling rest on a further run, with no atom moved and the spins started along c. All the others leave it out. In our tests on six compounds, our DFT code and VASP differed by 0.01 eV per atom on average in the coupling's effect on the formation energy.", "The hull is built from a list of measured and predicted phases of these elements, in the same method. Most of those were relaxed by a learned potential and then loosely by DFT, which in a few left the potential's cell as it was.", "In our tests the cohesive energies of 22 transition metals missed by 0.4 eV per atom on average, and a compound carries its elements' errors in proportion.", "Without spin–orbit coupling, which lowers free atoms of Tl, Pb, Bi and Po, the cohesive energy is too high.", "The density takes Tc's mass number as 98.", "The cohesive energy is relative to free atoms, and not to free molecules.", "The formation energy is relative to hcp Tl, hcp Tc, Cl₂ molecules and F₂ molecules.", "Our list of phases has no other structure of this formula, so none was compared.", "Technetium has no stable isotope, so this crystal is radioactive.", "Its gap is called direct or indirect in the zone of the magnetic cell, which is twice as large as the crystal's primitive cell and folds its bands.", "Without a U, the gap in r²SCAN+rVV10 of a compound with moments on an open d shell can be several times too narrow.", "r²SCAN+rVV10 can choose the wrong magnetic order, or give one to a crystal that really has none."], "structure": {"cell": {"a": 10.965, "b": 6.82, "c": 5.514, "beta": 100.73}, "sites": [["Tl", "4i", 0.3287, 0, 0.6854], ["Tc", "2a", 0, 0, 0], ["Cl", "8j", 0.0976, 0.2462, 0.8036], ["F", "4i", 0.1412, 0, 0.2701]], "relaxed_in": "r²SCAN+rVV10", "before_relaxation": {"source": "a calculated one from the Alexandria database", "space_group": "C2/m", "cell": {"a": 11.437, "b": 7.098, "c": 6.14, "beta": 107.99}, "sites": [["Tl", "4i", 0.305, 0, 0.7248], ["Tc", "2a", 0, 0, 0], ["Cl", "8j", 0.0818, 0.2384, 0.8171], ["F", "4i", 0.1533, 0, 0.2595]]}}, "values": {"formation_energy_eV_per_atom": -1.577, "energy_above_hull_meV_per_atom": 30, "cohesive_energy_eV_per_atom": 3.62, "band_gap_eV": 1.69, "gap_is_direct": false, "least_direct_gap_eV": 1.85, "density_g_per_cm3": 5.63, "volume_Å3_per_atom": 22.51, "magnetic_order": "antiferromagnetic", "kind_of_order_is_decided_in_this_method": true, "net_moment_μB_per_formula_unit": 0.0, "formation_energy_with_spin_orbit_eV_per_atom": -1.534, "band_gap_with_spin_orbit_eV": 1.67, "dimensions_of_bonding": 0, "is_polar": false, "nearest_neighbours_Å": {"Tc–F": 1.94, "Tc–Cl": 2.36, "Tl–F": 2.78}, "neighbours": {"Tl": "1 F at 2.78 Å and 4 Cl (2 at 3.21 and 2 at 3.28 Å) [4 more Cl at 3.38 to 3.42 Å]", "Tc": "2 F at 1.94 Å (180° apart) and 4 Cl at 2.36 Å [TcF₂Cl₄ octahedron]", "Cl": "1 Tc at 2.36 Å and 2 Tl at 3.21 and 3.28 Å", "F": "1 Tc at 1.94 Å and 1 Tl at 2.78 Å (Tc–F–Tl 175°)"}, "lowest_mixture_of_other_formulas": [{"formula": "Tl2TcCl6", "space_group": "Fm-3m", "share_of_atoms": 0.667, "formation_energy_eV_per_atom": -1.236, "structure_is_from": "Alexandria"}, {"formula": "Tl2TcF6", "space_group": "P-3m1", "share_of_atoms": 0.333, "formation_energy_eV_per_atom": -2.346, "structure_is_from": "OQMD"}], "energy_above_that_mixture_meV_per_atom": 30}, "notes_on_the_results": {"notes": ["DFT reaches this structure both by itself and after a learned potential has taken the relaxation's first steps. No distortion of lower symmetry was looked for, except any that an order of spins or orbitals brings, so the crystal may be unstable against one.", "Through its 4 Cl and 1 F, Tl shares edges with 2 Tl and 1 Tc, and corners with 3 Tc. Through its 4 Cl and 2 F, Tc shares edges with 2 Tl, and corners with 6 Tl.", "The strongest bonds, judged by their lengths, form separate Tl₂TcCl₄F₂ groups, and the shortest contact between those is Tl–Cl at 3.21 Å."]}, "run_times": {"relaxation_and_ground_state": ["The learned potential PET-MAD, first guess at the structure, which DFT may not use (9 atoms): 15 s on 4 vCPUs (AMD EPYC).", "Our DFT code, r²SCAN+rVV10 single point, 7 runs (9 atoms): from 10 s (50 k-points, light settings) to 20 s (64 k-points, spin-polarised, light settings) on 4 vCPUs (Intel Xeon), summing to 1.9 min.", "Our DFT code, r²SCAN+rVV10 single point, 12 runs (spin-polarised, light settings): from 3 s (9 atoms, 120 k-points) to 18 s (18 atoms, 96 k-points) on 16 vCPUs, summing to 98 s.", "Our DFT code, r²SCAN+rVV10 relaxation, 5 runs (spin-polarised): from 7 s (9 atoms, 30 k-points, 2 steps) to 33 s (18 atoms, 108 k-points, 4 steps) on 16 vCPUs (Intel Xeon), summing to 93 s.", "Our DFT code, r²SCAN+rVV10 single point with band energies, 4 runs (18 atoms, spin-polarised): from 6 s (18 k-points, bands at 12 k-points) to 38 s (108 k-points, bands at 32 k-points) on 16 vCPUs, summing to 68 s.", "Our DFT code, r²SCAN+rVV10+SOC single point with band energies (18 atoms, 18 k-points, bands at 12 k-points): 29 s on 16 vCPUs (Intel Xeon).", "Together these used 86 vCPU-minutes."]}}